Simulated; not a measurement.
{"reaction": "B(NEt2)3 + NH3 → B(NH2)(NEt2)2 + HNEt2", "what": "Exchange of NEt2 in tris(diethylamino)borane with NH3, in the gas", "ligands": {"NEt2": "diethylamido", "NH2": "amido"}, "about": "Each species is calculated as one uncharged molecule in vacuum, in its lowest form found, whatever its form in a real solid, liquid or vapour. Molecules are chosen to fill series, and some have never been made.", "series": ["Exchange of NEt2 in M(NEt2)3 with NH3, in the gas", "Exchange of X in BX3 with NH3, in the gas", "Exchange of NEt2 in B(NEt2)3 with a co-reactant, in the gas"], "method": {"program": "The DFT code, in Gaussian basis sets, with all electrons and scalar relativity (X2C).", "structures": "Shapes, conformers and spins were searched with the learned potential OrbMol-v2. The lowest few of each spin were then relaxed in PBE0-D3(BJ), which also gave the harmonic vibrations. That used x2c-TZVPPall on C and H, and the energies' basis on other atoms.", "energies": "Single points on those structures, each with a search for lower electronic states, in x2c-TZVPPall (quadruple zeta from K on) with added diffuse functions, and with no counterpoise correction. Open shells are unrestricted, and so is a singlet where that lowers it. Each species has the spin that is lowest in ωB97M-V, which is the main method. ωB97M(2) is a double hybrid.", "CCSD(T)": "On restricted Hartree–Fock orbitals, in x2c-TZVPPall, plus MP2's change on going to x2c-QZVPPall with added diffuse functions. Hf to Hg instead have cc-pwCVTZ-PP and cc-pwCVQZ-PP, with core potentials. The valence is correlated, with any shells just under it, and the rest is frozen. It isn't extrapolated to a complete basis.", "thermal_terms": "An ideal gas at 1 bar, of rigid rotors with PBE0-D3(BJ)'s unscaled harmonic vibrations. The entropy of modes under about 100 cm⁻¹ is damped by Grimme's formula. Only one conformer counts, so entropies and free energies of floppy molecules are rough. All the methods share these terms, and the spin–orbit shift.", "charges_and_bond_orders": "Intrinsic charges and spin populations come from the DFT code's own form of intrinsic atomic orbitals, and bond orders are Wiberg–Mayer indices in similar orbitals.", "spin_orbit_coupling": "Only degenerate radicals' first-order lowering is counted, from their PBE0 orbitals, or for a free atom from the DFT code's built-in PBE atom."}, "check_against_measurements": "This reaction counts as unchecked, as the check had too few cases like it. On 30 measured exchange enthalpies (nearly all the mean, per ligand, of replacing all of a centre's halides, methyls or hydrides with HF or water), ωB97M-V is off by a mean of 5 kJ/mol (11%), and passes the marks that were set beforehand.", "check_of_the_search": "Of 139 random reactions that were searched again, with 2.5 times the effort and other random starts, 0 of 263 species and 2 of 32 saddles came out over 4 kJ/mol lower. The largest fall in a barrier was 41 kJ/mol (13%). The reaction enthalpies moved by a mean of 0.1 kJ/mol (0.04%). That leaves out 1 whose repeat hadn't ended.", "products_less_reactants": {"enthalpy_at_298_K_kJ_per_mol": {"ωB97M-V": -1.5, "PBE0-D3(BJ)": -4.5, "r²SCAN-D4": -3.3, "ωB97M(2)": -0.9, "CCSD(T)": 0.3}, "agreement": "The 5 values leave its sign open, as at least one is within 4 kJ/mol of zero. They span 5 kJ/mol.", "its_parts_kJ_per_mol": {"ωB97M-V electronic energy": -2.4, "spin–orbit shift": 0.0, "PBE0-D3(BJ) zero-point energy": 4.5, "heating to 298 K": -3.7}, "PBE0-D3(BJ)_entropy_at_298_K_J_per_mol_K": 50, "ωB97M-V_Gibbs_energy_at_1_bar_kJ_per_mol": {"298 K": -16, "500 K": -30, "700 K": -43}, "D3(BJ)_dispersion's_part_of_PBE0's_value_kJ_per_mol": 16.8}, "barrier": {"path": "One step, in the reactant's spin, in which one molecule of the co-reactant binds to the centre, and passes a hydrogen to the leaving ligand's donor atom. No other mechanism was searched, and one may be faster. Any complex of the two reactants isn't calculated here. Where a Lewis acid meets a base such as NH3 or H2O, the barrier from their complex can be higher by 100 kJ/mol or more.", "search": "It's the lowest found in 48 tries with the learned potential OrbMol-v2, refined in PBE0-D3(BJ). Only the potential's own saddle, which lies close by, was followed downhill to both sides.", "check_against_measurements": "This kind of step is unchecked, as the check had no such case. A check on 9 measured activation energies (of β-hydride elimination from alkyls of B, Al and Ga, and of the decay of SiH4, Si2H6 and GeH4) missed its marks, as only 5 gave a saddle in PBE0. With ωB97M-V added for such saddles, 9 of the same cases give one, and ωB97M-V is off by a mean of 10 kJ/mol (6.3%), and most on Si2H6, whose saddle lies under its products. Its changes between like molecules are 83% off, and too few are clear for a verdict.", "from_the_separate_reactants_to_the_saddle_without_tunnelling": {"enthalpy_at_298_K_kJ_per_mol": {"ωB97M-V": 119.7, "PBE0-D3(BJ)": 112.0, "r²SCAN-D4": 112.2, "ωB97M(2)": 123.7}, "agreement": "The 4 values agree on its sign. They span 12 kJ/mol, or 10% of ωB97M-V's.", "its_parts_kJ_per_mol": {"ωB97M-V electronic energy": 128.9, "spin–orbit shift": 0.0, "PBE0-D3(BJ) zero-point energy": -2.8, "heating to 298 K": -6.5}, "PBE0-D3(BJ)_entropy_at_298_K_J_per_mol_K": -160, "ωB97M-V_Gibbs_energy_at_1_bar_kJ_per_mol": {"298 K": 167, "500 K": 198, "700 K": 227}, "D3(BJ)_dispersion's_part_of_PBE0's_value_kJ_per_mol": -22.5}, "saddle_in_PBE0-D3(BJ)": {"imaginary_wavenumber_cm⁻¹": 1428, "breaking": [{"bond": "N–H", "length_Å": 1.251, "order": 0.46}, {"bond": "B–N", "length_Å": 1.661, "order": 0.7}], "forming": [{"bond": "N–H", "length_Å": 1.341, "order": 0.36}, {"bond": "B–N", "length_Å": 1.641, "order": 0.71}], "moving_hydrogen's_intrinsic_charge_e": 0.33, "centre's_intrinsic_charge_e": 0.37, "atoms_Å": "B 0.000 0.000 0.000; C 0.189 3.304 -1.072; C 0.687 1.939 -1.534; N -0.183 0.835 -1.218; C -1.280 0.655 -2.135; C -0.897 -0.007 -3.456; H 0.857 4.100 -1.412; H 0.136 3.349 0.016; H -0.808 3.518 -1.465; H 0.854 1.977 -2.618; H 1.668 1.752 -1.095; H -1.759 1.619 -2.361; H -2.064 0.060 -1.656; H -0.138 0.575 -3.982; H -1.763 -0.098 -4.115; H -0.482 -1.005 -3.297; C 2.949 -1.910 0.411; C 2.426 -0.580 -0.118; N 1.340 -0.007 0.652; C 1.726 1.069 1.530; C 2.572 0.640 2.719; H 3.779 -2.273 -0.201; H 3.295 -1.821 1.441; H 2.168 -2.675 0.394; H 2.100 -0.718 -1.155; H 3.263 0.132 -0.164; H 2.278 1.856 0.986; H 0.817 1.547 1.897; H 2.061 -0.129 3.301; H 2.776 1.493 3.371; H 3.534 0.237 2.398; C -2.278 -0.955 3.072; C -1.024 -0.390 2.429; N -1.247 0.140 1.088; C -2.180 1.256 1.023; C -1.931 2.387 2.008; H -2.040 -1.400 4.041; H -2.723 -1.729 2.443; H -3.034 -0.186 3.240; H -0.584 0.368 3.086; H -0.266 -1.171 2.344; H -2.125 1.656 0.012; H -3.204 0.890 1.163; H -2.059 2.072 3.045; H -0.927 2.799 1.902; H -2.641 3.196 1.821; N -0.504 -1.525 -0.336; H -1.388 -0.975 0.358; H 0.017 -2.255 0.128; H -0.653 -1.768 -1.303"}}, "rates": {"method": "Transition-state theory for this one path, with no tunnelling or recrossing, for a free precursor molecule in 100 Pa of the co-reactant. It's capped where the step or its reverse would outrun the collisions of hard spheres 5 Å across. Where the two bind by over about 90 kJ/mol, most of the precursor can be held as their complex, and reacts more slowly than this. It's the forward rate alone, in the high-pressure limit, so a small molecule at a reactor's pressure can be far slower, and a surface far faster. The rates aren't checked against measurements, and an error of 10 kJ/mol changes one 8-fold at 300 °C. The methods share their entropies, whose error can be tenfold too, and isn't in the spread.", "200 °C": {"log10_of_the_rate_per_s": {"ωB97M-V": -11.4, "PBE0-D3(BJ)": -10.6, "r²SCAN-D4": -10.6, "ωB97M(2)": -11.9}, "spread_across_methods_in_powers_of_ten": 1.3, "in_ωB97M-V": {"set_by": "the saddle", "ΔH_kJ_per_mol": 120, "log10_of_the_prefactor_of_exp(−ΔH/RT)_per_s": 1.8}}, "300 °C": {"log10_of_the_rate_per_s": {"ωB97M-V": -9.0, "PBE0-D3(BJ)": -8.3, "r²SCAN-D4": -8.3, "ωB97M(2)": -9.3}, "spread_across_methods_in_powers_of_ten": 1.1, "in_ωB97M-V": {"set_by": "the saddle", "ΔH_kJ_per_mol": 121, "log10_of_the_prefactor_of_exp(−ΔH/RT)_per_s": 2.1}}, "400 °C": {"log10_of_the_rate_per_s": {"ωB97M-V": -7.2, "PBE0-D3(BJ)": -6.6, "r²SCAN-D4": -6.6, "ωB97M(2)": -7.5}, "spread_across_methods_in_powers_of_ten": 0.9, "in_ωB97M-V": {"set_by": "the saddle", "ΔH_kJ_per_mol": 122, "log10_of_the_prefactor_of_exp(−ΔH/RT)_per_s": 2.3}}}, "species": [{"species": "B(NEt2)3", "name": "tris(diethylamino)borane", "formula": "C12H30BN3", "spin": "singlet", "starts_relaxed": {"by the learned potential": 60, "by DFT, until clearly higher": 2}, "in_PBE0-D3(BJ)": {"bonds_to_the_centre": [{"ligand": "NEt2", "count": 3, "distances_Å": {"B–N": 1.439}, "bond_order": 1.12, "relaxed_force_constant_N_per_m": 517, "ligand's_intrinsic_charge_e": -0.11}], "angles_degrees": {"N–B–N": [120]}, "centre's_charge_e": {"intrinsic": 0.34, "Bader": 2.24}, "dipole_moment_D": 0.0, "highest_filled_level_eV": -5.81, "orbital_gap_eV": 5.52, "zero_point_energy_kJ_per_mol": 1116.4, "entropy_at_298_K_J_per_mol_K": 601, "strongest_harmonic_infrared_bands_[cm⁻¹,km/mol]": [[1304, 392], [1468, 497], [1477, 242], [2995, 321], [3125, 365]], "atoms_Å": "B 0.000 0.000 0.000; C 0.049 2.443 -2.648; C 0.606 1.105 -2.185; N -0.311 0.349 -1.361; C -1.559 -0.036 -1.983; C -1.384 -0.946 -3.189; H 0.808 2.995 -3.205; H -0.257 3.049 -1.793; H -0.815 2.324 -3.304; H 0.924 0.528 -3.064; H 1.504 1.283 -1.594; H -2.146 0.843 -2.281; H -2.150 -0.559 -1.231; H -0.856 -0.449 -4.006; H -2.358 -1.258 -3.572; H -0.820 -1.841 -2.918; C 2.771 -2.304 -0.012; C 2.270 -0.964 -0.529; N 1.357 -0.298 0.374; C 1.886 0.052 1.674; C 3.052 1.027 1.616; H 3.398 -2.788 -0.764; H 3.370 -2.198 0.894; H 1.932 -2.967 0.213; H 1.741 -1.124 -1.468; H 3.134 -0.328 -0.766; H 1.076 0.505 2.244; H 2.196 -0.841 2.234; H 3.922 0.599 1.114; H 3.362 1.306 2.625; H 2.767 1.936 1.082; C -2.213 -1.969 2.051; C -1.030 -1.013 2.068; N -1.046 -0.052 0.987; C -2.173 0.854 0.954; C -2.274 1.747 2.181; H -2.110 -2.711 2.846; H -2.268 -2.496 1.096; H -3.162 -1.453 2.208; H -0.988 -0.515 3.046; H -0.110 -1.590 1.978; H -2.062 1.482 0.070; H -3.120 0.311 0.829; H -2.457 1.174 3.093; H -1.353 2.316 2.320; H -3.100 2.453 2.068"}}, {"species": "NH3", "name": "ammonia", "formula": "H3N", "smiles": "N", "spin": "singlet"}, {"species": "B(NH2)(NEt2)2", "name": "aminobis(diethylamino)borane", "formula": "C8H22BN3", "spin": "singlet", "starts_relaxed": {"by the learned potential": 56, "by DFT, until clearly higher": 2}, "in_PBE0-D3(BJ)": {"bonds_to_the_centre": [{"ligand": "NH2", "count": 1, "distances_Å": {"B–N": 1.429}, "bond_order": 1.17, "relaxed_force_constant_N_per_m": 540, "ligand's_intrinsic_charge_e": -0.13}, {"ligand": "NEt2", "count": 2, "distances_Å": {"B–N": 1.439}, "bond_order": 1.11, "relaxed_force_constant_N_per_m": 512, "ligand's_intrinsic_charge_e": -0.12}], "angles_degrees": {"N–B–N": [119, 122]}, "centre's_charge_e": {"intrinsic": 0.38, "Bader": 2.25}, "dipole_moment_D": 0.42, "highest_filled_level_eV": -5.69, "orbital_gap_eV": 5.47, "zero_point_energy_kJ_per_mol": 819.1, "entropy_at_298_K_J_per_mol_K": 511, "strongest_harmonic_infrared_bands_[cm⁻¹,km/mol]": [[1301, 173], [1494, 198], [1516, 119], [1632, 172], [3125, 146]], "atoms_Å": "B 0.000 0.000 0.000; N -0.256 -0.119 1.401; H -0.810 0.537 1.916; H 0.094 -0.871 1.962; C -1.092 1.458 -3.202; C -0.273 1.619 -1.930; N -0.792 0.917 -0.776; C -2.021 1.463 -0.240; C -1.867 2.791 0.494; H -1.189 0.408 -3.484; H -0.615 1.991 -4.028; H -2.099 1.865 -3.092; H -0.184 2.691 -1.709; H 0.746 1.275 -2.102; H -2.747 1.591 -1.050; H -2.458 0.721 0.431; H -2.829 3.124 0.890; H -1.495 3.575 -0.167; H -1.164 2.706 1.326; C 1.658 -2.888 0.655; C 2.020 -1.463 0.251; N 1.042 -0.801 -0.586; C 0.983 -1.289 -1.948; C 2.192 -0.948 -2.805; H 0.705 -2.921 1.188; H 1.568 -3.543 -0.214; H 2.428 -3.310 1.305; H 2.169 -0.855 1.145; H 2.988 -1.477 -0.261; H 0.081 -0.891 -2.408; H 0.854 -2.380 -1.950; H 2.351 0.131 -2.859; H 2.053 -1.323 -3.821; H 3.108 -1.397 -2.416"}}, {"species": "HNEt2", "name": "diethylamine", "formula": "C4H11N", "smiles": "CCNCC", "spin": "singlet"}], "run_times": ["search over shapes, conformers and spins, with the learned potential OrbMol-v2, 4 runs (4 to 46 atoms): 11 to 491 s each on 4 vCPUs (AMD EPYC).", "PBE0-D3(BJ) relaxations and vibrations, in the DFT code, 2 runs (34 to 46 atoms): 192 to 507 s each on 16 vCPUs (AMD EPYC, Intel Xeon).", "single points in four functionals, with PBE0's charges and bond orders, in the DFT code, 3 runs (34 to 50 atoms): 162 to 462 s each on 16 vCPUs (AMD EPYC).", "PBE0-D3(BJ) relaxations and vibrations, in the DFT code, 2 runs (4 to 16 atoms): 7 to 40 s each on 4 vCPUs (AMD EPYC).", "single points in four functionals, with PBE0's charges and bond orders, in the DFT code, 2 runs (4 to 16 atoms): 15 to 66 s each on 4 vCPUs (AMD EPYC).", "CCSD(T) in a triple-zeta basis, and MP2 in a quadruple-zeta one, in the DFT code, 2 runs (34 to 46 atoms): 58 to 168 s each on one H200.", "CCSD(T) in a triple-zeta basis, and MP2 in a quadruple-zeta one, in the DFT code (4 atoms): 3 s on 4 vCPUs (AMD EPYC).", "CCSD(T) in a triple-zeta basis, and MP2 in a quadruple-zeta one, in the DFT code (16 atoms): 30 s on 16 vCPUs (AMD EPYC).", "search for the saddle point, with the learned potential OrbMol-v2 (50 atoms): 3,283 s on 4 vCPUs (AMD EPYC).", "PBE0-D3(BJ) saddle search and vibrations, in the DFT code (50 atoms): 427 s on 16 vCPUs (AMD EPYC)."]}